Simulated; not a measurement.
{"formula": "Tl3Tb2DySe6", "space_group": "C2/m", "property": "relaxed structure and formation energy", "method": {"name": "r²SCAN+rVV10", "program": "our DFT code"}, "notes": ["A learned potential took the relaxation's first steps, and DFT finished it. No distortion of lower symmetry was looked for, except any that an order of spins or orbitals brings, so the crystal may be unstable against one.", "The values with spin–orbit coupling rest on a further run, with no atom moved. All the others leave it out. In our tests on six compounds, our DFT code and VASP differed by 0.01 eV per atom on average in the coupling's effect on the formation energy.", "The hull is built from a list of measured and predicted phases of these elements, in the same method. Most of those were relaxed by a learned potential and then loosely by DFT, which in a few left the potential's cell as it was.", "A label such as Tl1 counts that element's sites, in the structure's order.", "Our list of phases has no other structure of this formula, so none was compared.", "Tb and Dy are calculated as trivalent, with their 4f electrons held in the core, so those moments and levels are left out. Their PAW files are pslibrary's, regenerated with an added f projector that was set by agreement with VASP.", "Holding 4f in the core leaves false steps in formation energy from one lanthanide to the next. The energy above the hull mostly cancels these steps. A frozen 4f shell overstates the lanthanides' contraction. In our r²SCAN tests against measured cells, insulators' volumes were typically 2% too large with Pr or Nd and 1 to 2% too small with Dy to Tm, against 0.5% too large with Y, La or Lu.", "The gap in r²SCAN+rVV10 is typically 20 to 30% too narrow, by our tests.", "Its values with spin–orbit coupling are our DFT code's without it, plus the changes that VASP finds in r²SCAN, since our DFT code can't add it with our PAW files that hold 4f electrons in the core."], "values": {"formation_energy_eV_per_atom": -1.609, "energy_above_hull_meV_per_atom": 0, "band_gap_eV": 1.42, "gap_is_direct": false, "least_direct_gap_eV": 1.94, "density_g_per_cm3": 7.6, "volume_Å3_per_atom": 28.55, "magnetic_order_without_4f_moments": "none", "formation_energy_with_spin_orbit_eV_per_atom": -1.575, "band_gap_with_spin_orbit_eV": 1.36, "least_direct_gap_with_spin_orbit_eV": 1.71, "dimensions_of_bonding": 3, "is_polar": false, "nearest_neighbours_Å": {"Dy–Se": 2.86, "Tb–Se": 2.87, "Tl–Se": 3.28}, "neighbours": {"Tl1": "6 Se at 3.29 Å [TlSe₆ octahedron, angles 78 to 102°]", "Tl2": "6 Se (2 at 3.28 and 4 at 3.29 Å) [TlSe₆ octahedron, angles 78 to 102°]", "Tb": "6 Se at 2.87 Å [TbSe₆ octahedron]", "Dy": "6 Se at 2.86 Å [DySe₆ octahedron]", "Se1": "1 Dy at 2.86 Å, 2 Tb at 2.87 Å and 3 Tl at 3.29 Å", "Se2": "1 Dy at 2.86 Å, 2 Tb at 2.87 Å and 3 Tl (1 at 3.28 and 2 at 3.29 Å)"}, "lowest_mixture_of_other_formulas": [{"formula": "TlTbSe2", "space_group": "R-3m", "share_of_atoms": 0.667, "formation_energy_eV_per_atom": -1.609, "structure_is_from": "the Materials Project"}, {"formula": "TlDySe2", "space_group": "R-3m", "share_of_atoms": 0.333, "formation_energy_eV_per_atom": -1.608, "structure_is_from": "the Materials Project"}], "energy_above_that_mixture_meV_per_atom": 0}, "structure": {"cell": {"a": 7.171, "b": 12.421, "c": 8.055, "beta": 107.26}, "sites": [["Tl", "2a", 0, 0, 0], ["Tl", "4g", 0, 0.333, 0], ["Tb", "4h", 0, 0.1666, 0.5], ["Dy", "2d", 0, 0.5, 0.5], ["Se", "4i", 0.2368, 0, 0.7069], ["Se", "8j", 0.2347, 0.334, 0.7064]], "relaxed_in": "r²SCAN+rVV10", "before_relaxation": {"source": "a calculated one from the Alexandria database", "space_group": "C2/m", "cell": {"a": 7.271, "b": 12.594, "c": 8.142, "beta": 107.32}, "sites": [["Tl", "2a", 0, 0, 0], ["Tl", "4g", 0, 0.3329, 0], ["Tb", "4h", 0, 0.1666, 0.5], ["Dy", "2d", 0, 0.5, 0.5], ["Se", "4i", 0.2361, 0, 0.7049], ["Se", "8j", 0.2343, 0.3339, 0.7046]]}}, "notes_on_the_results": {"notes": ["Through its 6 Se, each Tl shares edges with 6 Tl, 4 Tb and 2 Dy, and corners with 4 Tb and 2 Dy. Through its 6 Se, Tb shares edges with 6 Tl, 3 Tb and 3 Dy, and corners with 6 Tl. Through its 6 Se, Dy shares edges with 6 Tl and 6 Tb, and corners with 6 Tl.", "The formation energy is relative to hcp Tl, hcp Tb (taken without spin, though weak 5d moments would lower that metal by about 20 meV per atom in r²SCAN with 4f frozen), hcp Dy (taken without spin, though weak 5d moments would lower that metal by about 20 meV per atom in r²SCAN with 4f frozen) and trigonal Se.", "No moments survive from a start with parallel spins.", "The band gap is indirect, from the zone-boundary point k = (0, 0, 0.5) to a point near k = (0.53, 0.41, −0.44). The least direct gap lies at a point near k = (0, 0.04, 0.5). Here k is in the reciprocal axes of the conventional cell.", "In VASP's r²SCAN, the gap with spin–orbit coupling is 1.42 eV, against 1.48 eV without it."], "on_the_method": {"known_error": "On compounds with a large volume per atom in our tests, it missed measured formation enthalpies by 0.06 eV per atom and volumes by 1.7% on average. Its competing phases and elements may have used any of our builds. Put on one zero, their energies agreed within 0.13 meV per atom in nine of ten, but about one magnetic run in fifty ended in another state."}}, "run_times": {"relaxation_and_ground_state": ["The learned potential PET-OMat, first guess at the structure, which DFT may not use (12 atoms): 13 s on 4 vCPUs (AMD EPYC).", "Our DFT code, r²SCAN+rVV10 single point (12 atoms, 24 k-points, spin-polarised): 41 s on 4 vCPUs (Intel Xeon).", "Our DFT code, r²SCAN+rVV10 relaxation, 2 runs (12 atoms): 15 s (24 k-points, 5 steps) and 16 s (108 k-points, 3 steps) on 16 vCPUs (Intel Xeon).", "Our DFT code, r²SCAN+rVV10 single point with band energies, 3 runs (12 atoms, 30 k-points): from 11 s (bands at 44 k-points) to 18 s (bands at 52 k-points) on 16 vCPUs (Intel Xeon), summing to 43 s."]}}